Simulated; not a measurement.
{"formula": "BaSnO3", "space_group": "Pm-3m", "property": "the gap in a hybrid whose exact exchange follows the crystal's screening at every distance", "method": {"name": "a range-separated dielectric-dependent hybrid, starting from the crystal as relaxed in r²SCAN", "program": "dft", "run_in": "DD-RSH-CAM with spin–orbit coupling", "in_general": "DD-RSH-CAM (Chen et al., 2018, Phys. Rev. Materials 2, 073803) has full exact exchange at short range, and at long range a share 1/ε∞, by r²SCAN. Elements beyond Ni bring spin–orbit coupling, except beside some lanthanides. Zero-point motion is omitted. On 37 semiconductors without O or Cu, at measured cells, its mean error was 0.16 eV, and plain HSE06's 0.22. Many oxides' gaps are 0.5 to 1 eV too wide. The DFT code gives the permittivity, the screening and the levels. Our own scripts fit the range, and find the band edges, taking levels between the k-mesh's points from a like hybrid of shorter range."}, "notes": ["The DFT code calculated the crystal as relaxed in r²SCAN, with no atom moved, and made its orbitals self-consistent in the dielectric-dependent hybrid DD-RSH-CAM. Here its share of exact exchange falls from 100% at short range to 23.0% at long range, and the rest is PBE's. The share is half way down when two electrons are 0.33 Å apart.", "The share at long range is the inverse of the electronic permittivity, which by perturbation theory in r²SCAN is 4.35."], "structure": {"cell": {"a": 4.131}, "sites": [["Ba", "1a", 0, 0, 0], ["Sn", "1b", 0.5, 0.5, 0.5], ["O", "3c", 0, 0.5, 0.5]], "relaxed_in": "r²SCAN", "starting_structure": "a measured one from the Crystallography Open Database"}, "values": {"band_gap_by_DD-RSH-CAM_in_eV": 3.69, "excess_of_the_least_direct_gap_over_the_band_gap_by_DD-RSH-CAM_in_eV": 0.33, "electronic_permittivity_by_r²SCAN": 4.35, "inverse_range_of_the_screening_in_Å⁻¹": 1.43}, "notes_on_the_results": {"notes": ["The inverse range, μ = 1.43 Å⁻¹, is fitted to the screening, as calculated at 304 wavevectors in the random-phase approximation on r²SCAN's bands.", "Band gap in DD-RSH-CAM, with spin–orbit coupling: 3.69 eV, indirect, from R to Γ. The least direct gap is 4.02 eV, at Γ. Without the coupling the band gap is 3.70 eV."]}, "run_times": {"this_calculation": ["r²SCAN DFPT permittivity and Born charges with their ground state (5 atoms, 256 k-points, 256-point k-mesh for the field's response in a reduced basis): 2.1 min on 4 vCPUs (Intel Xeon).", "RPA@r²SCAN dielectric matrix at one q-point with its ground state (5 atoms, 2×2×2 k-mesh, 633 empty bands, 150 eV screening cutoff): 12 s on 4 vCPUs (Intel Xeon).", "DD-RSH-CAM single point (5 atoms, 128 k-points): 16 s on 16 vCPUs (Intel Xeon).", "r²SCAN+SOC single point with band energies (5 atoms, 5×5×5 k-mesh, with a search for the band edges over many further k-points): 29 s on 4 vCPUs (Intel Xeon).", "DD-RSH-CAM+SOC single point (5 atoms, 128 k-points): 70 s on 16 vCPUs (Intel Xeon).", "Together these used 34 vCPU-minutes."]}}